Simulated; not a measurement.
{"formula": "ScPd15Zn4", "space_group": "P4/mmm", "property": "relaxed structure and formation energy", "method": {"name": "r²SCAN", "program": "dft", "known_error": "On alloys and other crystals with few anions or none in our tests, it missed measured formation enthalpies by 0.05 eV per atom and volumes by 1.5% on average. Its competing phases and elements may have used any of our builds. Put on one zero, their energies agreed within 0.13 meV per atom in nine of ten, but about one magnetic run in fifty ended in another state."}, "notes": ["A learned potential took the relaxation's first steps, and DFT finished it. No distortion of lower symmetry was looked for, except any that an order of spins or orbitals brings, so the crystal may be unstable against one.", "The hull is built from a list of measured and predicted phases of these elements, in the same method. Most of those were relaxed by a learned potential and then loosely by DFT, which in a few left the potential's cell as it was.", "In our tests the cohesive energies of 22 transition metals missed by 0.4 eV per atom on average, and a compound carries its elements' errors in proportion.", "The states at the Fermi level are averaged over about 0.1 eV.", "A label such as Pd1 counts that element's sites, in the structure's order.", "The formation energy is relative to hcp Sc (ferromagnetic in r²SCAN, unlike the real metal; the moments lower that metal by about 40 meV per Sc atom), fcc Pd (ferromagnetic in r²SCAN, unlike the real metal; the moments lower that metal by about 10 meV per Pd atom) and hcp Zn.", "Our list of phases has no other structure of this formula, so none was compared."], "values": {"formation_energy_eV_per_atom": -0.425, "energy_above_hull_meV_per_atom": 49, "cohesive_energy_eV_per_atom": 4.0, "band_gap_eV": 0.0, "states_at_fermi_level_per_eV_per_atom": 0.96, "unenhanced_sommerfeld_coefficient_mJ_per_K2_per_mol_of_atoms": 2.27, "density_g_per_cm3": 10.69, "volume_Å3_per_atom": 14.77, "magnetic_order": "none", "dimensions_of_bonding": 3, "is_polar": false, "nearest_neighbours_Å": {"Pd–Zn": 2.72, "Pd–Pd": 2.73, "Sc–Pd": 2.76}, "neighbours": {"Sc": "12 Pd (4 at 2.76 and 8 at 2.82 Å) [cuboctahedron]", "Pd1": "4 Sc at 2.76 Å and 8 Pd at 2.82 Å [cuboctahedron]", "Pd2, Pd3 and Pd4": "8 Pd at 2.73 to 2.76 Å and 4 Zn at 2.74 to 2.76 Å [cuboctahedron]", "Pd5": "8 Pd (2 at 2.73, 4 at 2.76 and 2 at 2.82 Å), 2 Zn at 2.76 Å and 2 Sc at 2.82 Å [cuboctahedron]", "Pd6": "4 Zn at 2.72 Å and 8 Pd (2 at 2.73, 2 at 2.75 and 4 at 2.76 Å) [cuboctahedron]", "Zn1 and Zn2": "12 Pd at 2.72 to 2.76 Å [cuboctahedron]"}, "shortest_distances_of_other_pairs_Å": {"Zn–Zn": 3.79, "Sc–Sc": 3.9, "Sc–Zn": 3.99}, "lowest_mixture_of_other_formulas": [{"formula": "Pd2Zn", "space_group": "Pnma", "share_of_atoms": 0.6, "formation_energy_eV_per_atom": -0.48, "structure_is_from": "the Materials Project"}, {"formula": "ScPd8", "space_group": "I4/mmm", "share_of_atoms": 0.3, "formation_energy_eV_per_atom": -0.417, "structure_is_from": "Alexandria"}, {"formula": "ScPd5", "space_group": "Cmmm", "share_of_atoms": 0.1, "formation_energy_eV_per_atom": -0.607, "structure_is_from": "OQMD"}], "energy_above_that_mixture_meV_per_atom": 49}, "structure": {"cell": {"a": 3.902, "c": 19.405}, "sites": [["Sc", "1a", 0, 0, 0], ["Pd", "1c", 0.5, 0.5, 0], ["Pd", "2e", 0, 0.5, 0.5], ["Pd", "2h", 0.5, 0.5, 0.2034], ["Pd", "2h", 0.5, 0.5, 0.4019], ["Pd", "4i", 0, 0.5, 0.1047], ["Pd", "4i", 0, 0.5, 0.3031], ["Zn", "2g", 0, 0, 0.2056], ["Zn", "2g", 0, 0, 0.401]], "relaxed_in": "r²SCAN", "before_relaxation": {"source": "a calculated one from the Alexandria database", "space_group": "P4/mmm", "cell": {"a": 3.939, "c": 19.617}, "sites": [["Sc", "1a", 0, 0, 0], ["Pd", "1c", 0.5, 0.5, 0], ["Pd", "2e", 0, 0.5, 0.5], ["Pd", "2h", 0.5, 0.5, 0.203], ["Pd", "2h", 0.5, 0.5, 0.4017], ["Pd", "4i", 0, 0.5, 0.1041], ["Pd", "4i", 0, 0.5, 0.3028], ["Zn", "2g", 0, 0, 0.2049], ["Zn", "2g", 0, 0, 0.401]]}}, "notes_on_the_results": {"notes": ["No lower state came from starting with parallel or opposed spins."]}, "run_times": {"relaxation_and_ground_state": ["The learned potential PET-MAD, first guess at the structure, which DFT may not use (20 atoms): 13 s on 4 vCPUs (AMD EPYC).", "r²SCAN single point, 2 runs (20 atoms): 10 s (128 k-points, light settings) and 36 s (32 k-points, spin-polarised) on 4 vCPUs.", "r²SCAN single point, 21 runs (20 atoms): from 14 s to 68 s (both of those: 128 k-points, spin-polarised, light settings) on 16 vCPUs, summing to 9.9 min.", "r²SCAN relaxation (20 atoms, 128 k-points, 5 steps): 17 s on 16 vCPUs (Intel Xeon).", "r²SCAN single point with band energies (20 atoms, 144 k-points, bands at 111 k-points): 47 s on 16 vCPUs (Intel Xeon).", "Together these used 3.0 vCPU-hours."]}}